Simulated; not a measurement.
{"material": "amorphous Fe₆₄B₂₅Ge₁₁", "nominal_atomic_percent": {"B": 25.0, "Fe": 64.0, "Ge": 11.0}, "how_its_cells_were_made": "The learned potential PET-OMat-S 1.0 cooled 4 melts of about 100 atoms (starting temperature 2500 to 2700 K) at 68 to 76 K/ps, with its pressure corrected to DFT's, to 45% of their starting temperature, and then to 300 K in a few ps. VASP, in r²SCAN at one k-point, with collinear spin from a ferromagnetic start, then relaxed each glass's atoms and volume at 0 K. So fast a quench leaves more disorder than a real glass has, and the composition may really crystallise or unmix.", "cell": "Number 2 of 4. One cell's values scatter about the glass's.", "atoms_in_the_cell": {"B": 26, "Fe": 66, "Ge": 11}, "structure": {"method": "A learned potential's quench, relaxed in r²SCAN by VASP.", "cubic_cell_side_angstrom": 10.254, "positions_angstrom": {"B": [[4.62, 7.83, 0.22], [8.31, 0.34, 3.68], [7.3, 2.85, 7.01], [8.04, 7.24, 7.91], [7.92, 3.66, 8.41], [1.78, 4.6, 5.33], [4.52, 8.47, 6.43], [9.24, 1.51, 0.53], [0.77, 2.4, 8.14], [0.37, 2.01, 9.85], [4.4, 5.82, 7.79], [10.08, 4.28, 5.37], [1.84, 0.99, 9.08], [3.74, 4.68, 0.25], [4.62, 1.55, 4.55], [5.31, 4.46, 5.22], [7.11, 6.23, 6.76], [3.81, 6.36, 0.71], [4.58, 7.11, 3.7], [7.62, 7.27, 3.34], [6.4, 4.17, 9.46], [4.92, 8.89, 2.99], [8.96, 0.44, 6.74], [4.81, 1.31, 7.77], [1.86, 3.26, 1.75], [6.12, 6.65, 8.07]], "Fe": [[5.12, 0.1, 5.96], [6.36, 5.69, 3.73], [7.87, 6.45, 1.46], [10.18, 3.09, 1.48], [9.67, 8.42, 6.65], [7.57, 1.74, 5.15], [2.02, 3.35, 9.83], [0.42, 6.25, 5.37], [2.17, 5.3, 1.42], [9.36, 8.49, 3.68], [3.6, 4.53, 6.41], [6.76, 7.93, 9.83], [6.96, 0.74, 7.27], [7.87, 1.71, 2.26], [9.92, 4.0, 9.12], [5.53, 9.94, 8.94], [5.22, 9.6, 1.11], [7.85, 5.6, 9.39], [8.89, 1.64, 8.65], [1.4, 8.65, 8.46], [5.13, 6.49, 5.85], [3.87, 1.39, 9.75], [9.38, 2.78, 3.99], [8.13, 7.02, 5.34], [1.03, 4.32, 3.46], [3.32, 9.97, 7.7], [4.33, 3.67, 8.72], [6.03, 0.45, 3.63], [9.73, 0.31, 2.19], [0.16, 10.12, 9.94], [3.58, 8.67, 4.64], [1.35, 4.25, 7.32], [8.46, 9.36, 8.46], [1.22, 2.58, 5.58], [3.32, 3.17, 4.46], [1.81, 1.23, 0.99], [7.94, 3.21, 0.27], [3.77, 3.04, 1.47], [3.3, 7.83, 2.08], [2.82, 2.13, 7.46], [0.96, 6.91, 2.83], [7.49, 0.4, 0.13], [0.69, 0.46, 7.29], [6.11, 8.22, 4.5], [2.73, 6.21, 4.33], [7.53, 4.25, 5.31], [9.51, 7.29, 9.37], [7.81, 9.58, 5.38], [2.79, 7.13, 6.7], [5.34, 2.62, 6.2], [6.55, 8.42, 7.07], [3.69, 0.62, 2.67], [5.7, 7.15, 1.9], [9.2, 5.67, 3.63], [5.25, 5.88, 9.69], [6.14, 4.61, 7.46], [9.36, 2.71, 6.64], [2.69, 5.65, 8.91], [5.88, 4.44, 1.2], [8.96, 5.24, 7.07], [7.26, 9.13, 2.43], [10.04, 0.48, 4.97], [3.02, 9.42, 10.22], [4.34, 7.86, 8.4], [6.3, 2.23, 8.92], [5.64, 3.04, 3.56]], "Ge": [[1.28, 1.76, 3.28], [7.79, 4.04, 2.65], [4.14, 4.98, 2.89], [0.67, 6.45, 7.76], [5.7, 1.72, 1.26], [1.55, 7.33, 0.25], [1.49, 9.34, 2.2], [9.95, 5.44, 0.94], [1.24, 8.51, 5.03], [8.88, 8.68, 0.84], [2.67, 0.61, 5.34]]}}, "density": {"method": "The volume that VASP's r²SCAN gave after the learned potential's quench.", "known_error": "Against 31 measured amorphous metals it was 3% high on average, and its root-mean-square error in a change was 9%.", "g_per_cm3": 7.34}}